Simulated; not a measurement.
{"formula": "Zr9Mo4O3", "space_group": "P6_3/mmc", "property": "vacancy", "of": {"defect": "Mo vacancy", "site": ["Mo", "2a", 0, 0, 0], "charge": 0}, "method": {"name": "r²SCAN supercell, relaxed in a fixed cell", "program": "dft", "known_error": "In 25 pure metals the vacancy's energy was 0.3 eV from the measured one on average and up to 1.1 eV off; no alloy or metallic compound was checked, and of magnetic compounds only two oxides, whose O vacancies were 0.3 and 0.9 eV too high."}, "notes": ["Those differ slightly, which adds to the error of any difference between the runs, and can by itself fail a check.", "It is in a supercell of 96 atoms that repeats every 12.1 Å.", "In the compound the chemical potential of Mo is at most its element's, and wherever it is lower, the vacancy costs less by as much.", "An element's sites are numbered in the order in which the structure lists them."], "values": {"formation_energy_with_its_atom_put_in_its_element_eV": 2.87, "the_same_with_no_atom_moved_eV": 3.35, "element_as": "bcc Mo (space group Im-3m)", "change_of_net_moment_muB": 0.0}, "structure": {"cell": {"a": 8.654, "c": 8.493}, "sites": [["Zr", "6h", 0.4539, 0.9078, 0.25], ["Zr", "12k", 0.2052, 0.4104, 0.562], ["Mo", "2a", 0, 0, 0], ["Mo", "6h", 0.1077, 0.2154, 0.25], ["O", "6g", 0.5, 0, 0]], "relaxed_in": "r²SCAN", "starting_structure": "a calculated one from the Materials Cloud three-dimensional crystals database, as copied in the data set Massive Atomic Diversity"}, "ground_state": {"method": "r²SCAN", "program": "dft", "energy_above_hull_meV_per_atom": 0, "magnetic_order": "none"}, "notes_on_the_results": {"notes": ["Of the sites that DFT relaxed, the cheapest is Mo1.", "Relaxing moves the nearest atoms: 6 Mo by 0.17 Å inwards on average; 6 Zr by 0.08 Å outwards on average.", "A learned potential (PET-OMat) finds the crystal itself ready to distort, which may be its own error, so DFT started from the undistorted crystal. Other minima weren't looked for, and one may be lower. Also relaxed: Mo2, 0.10 eV higher (its largest move is Mo's 0.09 Å)."]}, "run_times": {"this_property": ["The learned potential PET-OMat, relaxations of a supercell with a vacancy (95 atoms, 2 defect positions): 1.7 min on 16 vCPUs (AMD EPYC).", "r²SCAN relaxation in a fixed cell, 4 runs (3×3×3 k-mesh): from 1.8 min (95 atoms, 6 steps) to 14 min (95 atoms, spin-polarised, 4 steps) on 16 vCPUs (AMD EPYC), summing to 22 min.", "r²SCAN single point, 7 runs: from 47 s (32 atoms, 324 k-points) to 6.8 min (95 atoms, 3×3×3 k-mesh, spin-polarised) on 16 vCPUs (AMD EPYC), summing to 22 min.", "r²SCAN single point (32 atoms, 81 k-points): 44 s on 4 vCPUs (AMD EPYC).", "r²SCAN single point (95 atoms, 108 k-points, spin-polarised): 87 min on 32 vCPUs (AMD EPYC).", "Together these used 58 vCPU-hours.", "Its runs, timed or not, include those on the perfect crystal, but not any shared ones behind its element's energy."]}}